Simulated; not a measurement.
{"formula": "Tl3UPu3Te8", "space_group": "R-3m", "property": "Bader charges", "method": {"name": "r²SCAN+rVV10, with Bader's analysis of the density", "program": "our DFT code", "known_error": "In our tests on over 100 crystals, our DFT code's and VASP's mean charges of an element differed by 0.01 e in the median, and by about 0.3 e at most, in perchlorates, where our DFT code's match a calculation with all the electrons."}, "notes": ["A Bader charge is not an oxidation state: in a salt it's usually smaller, and in an alloy it also counts how the atoms share the space.", "Our own script averages the atoms' charges, and gives any maximum of the density on a bond between two like atoms of a non-metal or metalloid to those atoms.", "Electrons between the atoms, as in an electride, count as an atom's unless the density has a maximum there.", "The values leave out spin–orbit coupling.", "The remaining notes are on the crystal's structure and ground state.", "A partly filled 5f shell has several states in r²SCAN, and a calculation can end in one that is up to 0.1 eV per atom above the lowest, with another gap and another ranking of the magnetic orders. In our tests, r²SCAN's volumes for metals with moments on uranium, plutonium or americium ran from 6% too small to 15% too large.", "The ground state's moments on uranium and plutonium are the spins alone, without the orbital moments that spin–orbit coupling brings. The real moments on uranium and plutonium, and their order, may be quite different, and in many such metals they vanish.", "r²SCAN+rVV10 can give a metal moments that are too large, or that the real one lacks, and can choose the wrong order."], "caution": "The crystal's structure or ground state is in some doubt; see the notes after the results.", "structure": {"cell": {"a": 8.96, "c": 24.149}, "sites": [["Tl", "9d", 0.5, 0, 0.5], ["U", "3a", 0, 0, 0], ["Pu", "9e", 0.5, 0, 0], ["Te", "6c", 0, 0, 0.2604], ["Te", "18h", 0.1641, 0.8359, 0.0723]], "relaxed_in": "r²SCAN+rVV10", "starting_structure": "a calculated one from the Alexandria database"}, "values": {"mean_charges_e": {"Tl": 0.5, "U": 1.75, "Pu": 1.57, "Te": -1.0}, "mean_basin_volumes_Å3": {"Tl": 32.8, "U": 23.2, "Pu": 23.4, "Te": 45.0}}, "ground_state": {"method": "r²SCAN+rVV10", "program": "our DFT code", "energy_above_hull_meV_per_atom": 30, "magnetic_order": "antiferromagnetic", "kind_of_order_is_decided_in_this_method": false}, "notes_on_the_results": {"notes": ["The remaining notes are on the crystal's structure and ground state.", "The magnetic order is undecided, since the lowest states are too close to rank with confidence.", "DFT can miss strong correlation in the 5f bands of uranium and plutonium, so the real states at the Fermi level may be quite different."]}, "run_times": {"this_property": ["Our DFT code, r²SCAN+rVV10 single point with Bader charges (30 atoms, 100 k-points, spin-polarised): 14 min on 16 vCPUs (Intel Xeon)."]}}